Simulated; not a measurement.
{"formula": "Y5ZrRu6", "space_group": "Immm", "property": "optical response and colour of a metal", "method": {"name": "r²SCAN", "program": "dft", "known_error": "In our tests on 21 metals, its reflectance near 633 nm missed the measured one by 4 percentage points in the median, but by 19 to 28 in copper, TiN and AuAl₂, and in an earlier test by 38 in VN."}, "notes": ["The spectrum is that of independent particles, without local fields or spin–orbit coupling. The free electrons' damping isn't calculated, but taken as 0.1 eV. The transitions between bands are smeared by 0.1 eV, and their lifetimes, which would smooth peaks and dips, are left out.", "A reflectance is a flat surface's at normal incidence, and the colour is that of its mirror reflection in daylight. They and ε are means over polarisations. The film is free-standing and has that mean ε, and the sunlight is AM1.5G. The sphere is far smaller than the wavelength, and a value for a range is a mean over photon energy. The dip is the lowest clear local minimum from 390 to 750 nm, and its place is only rough.", "The lowest plasmon is taken as the first energy at which ε₁ rises through zero with an ε₂ under 2, or under 5 if that zero is sharp. The strongest peak of energy loss can lie far higher. Over 8 eV ε₁ often grazes zero, so the plasmon can be many eV wide, and another zero could have counted. Its energy hasn't been tested against measurement."], "values": {"unscreened_plasma_energy_of_free_electrons_eV": 6.08, "least_unscreened_plasma_energy_over_polarisations_eV": 5.79, "polarisation_of_plasmon_and_onset": "along b", "lowest_plasmon_eV": 11.71, "interband_onset_eV": null, "reflectance_percent": {"450 nm": 36, "550 nm": 44, "633 nm": 49, "650 nm": 49}, "permittivity_at_633_nm": {"ε1": -0.2, "ε2": 15}, "dip_in_reflectance": {"wavelength_nm": 440, "reflectance_percent": 36}, "interband_ε2": {"0.5 eV": 29, "0.75 eV": 12, "1 eV": 6.0, "1.25 eV": 9.2, "1.5 eV": 9.9, "2 eV": 14, "3 eV": 10, "5 eV": 11}, "plasmonic_quality_−ε1/ε2_at_633_nm": 0.01, "colour_CIELAB": {"L*": 72, "a*": 3, "b*": 9, "C*": 10}, "sunlight_absorbed_by_an_opaque_piece_percent": 42, "daylight_through_a_10_nm_film_percent": 36, "width_of_hyperbolic_range_eV": 0.0, "absorption_of_a_small_sphere_in_water_um2_per_um3": {"400 to 700 nm": 17, "700 to 1350 nm": 8.8}, "mean_interband_ε2_from_800_to_2500_nm": 11}, "structure": {"cell": {"a": 4.764, "b": 6.743, "c": 14.267}, "sites": [["Y", "2a", 0, 0, 0], ["Y", "4i", 0, 0, 0.333], ["Y", "4j", 0.5, 0, 0.1658], ["Zr", "2d", 0.5, 0, 0.5], ["Ru", "4h", 0, 0.2367, 0.5], ["Ru", "8l", 0, 0.2573, 0.1612]], "relaxed_in": "r²SCAN", "starting_structure": "a calculated one from the Alexandria database"}, "ground_state": {"method": "r²SCAN", "program": "dft", "energy_above_hull_meV_per_atom": 30, "magnetic_order": "none"}, "notes_on_the_results": {"notes": ["The free electrons' plasma energy is 6.08 eV (6.0 along a, 6.4 along b and 5.8 along c). The plasmon is given for light polarised along b, where the crystal conducts best. That polarisation's ε₁ first rises through zero at 1.68 eV, but with an ε₂ of 13 that is too damped to count as a plasmon. The lowest zero that is sharp, or has little loss, is the plasmon at 11.71 eV.", "Up to 8 eV, the mean ε₂ of the transitions between bands has local peaks of 15 at 1.9 eV, 21 at 3.9 eV and 8.0 at 6.5 eV. For light polarised along b, the ε₂ of the transitions between bands is already over 1 at 0.3 eV, the lowest energy that is looked at, so no onset is given. A clear window, in which it stays under 1 just above the plasmon, is looked for only where the plasmon lies under 5 eV.", "Between 0.5 and 5 eV, a small sphere of it in water absorbs with its most prominent peak at 2.38 eV, where its cross-section for each volume is 20 μm² per μm³ and ε is 1.3 + 11i for the polarisation that absorbs most. By 5 eV that cross-section has risen further, to 50. The sphere's plasmon needs ε₁ near −3.5 and a small ε₂.", "From 2.18 eV to 2.24 eV, ε₁ is negative for one polarisation and positive for another. But to count as hyperbolic it has to be larger in size than ε₂ in both, and no such range is 0.05 eV wide. Within that stretch it comes nearest at 2.21 eV, where ε is 0.25 + 12i along a, −0.26 + 12i along b and 0.00 + 12i along c."]}, "run_times": {"this_property": ["r²SCAN single point with independent-particle optics (12 atoms, 243 k-points, 211 bands, k·p interpolation between the k-points): 3.9 min on 4 vCPUs (AMD EPYC)."]}}